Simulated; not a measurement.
{"formula": "La5MgAg4", "space_group": "P4/mmm", "property": "relaxed structure and formation energy", "method": {"name": "r²SCAN", "program": "dft", "known_error": "On alloys and other crystals with few anions or none in our tests, it missed measured formation enthalpies by 0.05 eV per atom and volumes by 1.5% on average. Its competing phases and elements may have used any of our builds. Put on one zero, their energies agreed within 0.13 meV per atom in nine of ten, but about one magnetic run in fifty ended in another state."}, "notes": ["A learned potential took the relaxation's first steps, and DFT finished it. No distortion of lower symmetry was looked for, except any that an order of spins or orbitals brings, so the crystal may be unstable against one.", "The hull is built from a list of measured and predicted phases of these elements, in the same method. Most of those were relaxed by a learned potential and then loosely by DFT, which in a few left the potential's cell as it was.", "In our tests the cohesive energies of 22 transition metals missed by 0.4 eV per atom on average, and a compound carries its elements' errors in proportion.", "The states at the Fermi level are averaged over about 0.1 eV.", "A label such as La1 counts that element's sites, in the structure's order.", "The formation energy is relative to double hcp La, hcp Mg and fcc Ag.", "Our list of phases has no other structure of this formula, so none was compared."], "caution": "Some of these results are doubtful; see the notes after them.", "values": {"formation_energy_eV_per_atom": -0.228, "energy_above_hull_meV_per_atom": 15, "cohesive_energy_eV_per_atom": 3.51, "band_gap_eV": 0.0, "states_at_fermi_level_per_eV_per_atom": 0.83, "unenhanced_sommerfeld_coefficient_mJ_per_K2_per_mol_of_atoms": 1.96, "density_g_per_cm3": 6.71, "volume_Å3_per_atom": 28.48, "magnetic_order": "ferromagnetic", "kind_of_order_is_decided_in_this_method": false, "dimensions_of_bonding": 3, "is_polar": false, "nearest_neighbours_Å": {"La–Ag": 3.28, "La–Mg": 3.43}, "neighbours": {"La1": "8 Ag at 3.30 Å and 6 La (2 at 3.76 and 4 at 3.86 Å)", "La2": "8 Ag (4 at 3.32 and 4 at 3.33 Å) and 6 La (1 at 3.73, 1 at 3.76 and 4 at 3.86 Å)", "La3": "4 Ag at 3.28 Å, 4 Mg at 3.43 Å and 5 La (1 at 3.73 and 4 at 3.86 Å)", "Mg": "8 La at 3.43 Å", "Ag1": "8 La (4 at 3.30 and 4 at 3.32 Å) and 6 Ag (1 at 3.73, 1 at 3.81 and 4 at 3.86 Å)", "Ag2": "8 La (4 at 3.28 and 4 at 3.33 Å)"}, "shortest_distances_of_other_pairs_Å": {"Mg–Mg": 3.86, "Mg–Ag": 3.9}, "lowest_mixture_of_other_formulas": [{"formula": "LaAg", "space_group": "Pnma", "share_of_atoms": 0.65, "formation_energy_eV_per_atom": -0.268, "structure_is_by_analogy": true}, {"formula": "LaMgAg", "space_group": "P-62m", "share_of_atoms": 0.225, "formation_energy_eV_per_atom": -0.268, "structure_is_from": "the Materials Project"}, {"formula": "La4Mg", "space_group": "I4/mmm", "share_of_atoms": 0.125, "formation_energy_eV_per_atom": -0.065, "structure_is_from": "the Materials Project"}], "energy_above_that_mixture_meV_per_atom": 15}, "structure": {"cell": {"a": 3.856, "c": 19.162}, "sites": [["La", "1a", 0, 0, 0], ["La", "2g", 0, 0, 0.1963], ["La", "2g", 0, 0, 0.391], ["Mg", "1d", 0.5, 0.5, 0.5], ["Ag", "2h", 0.5, 0.5, 0.0974], ["Ag", "2h", 0.5, 0.5, 0.2963]], "relaxed_in": "r²SCAN", "before_relaxation": {"source": "a calculated one from the Alexandria database", "space_group": "P4/mmm", "cell": {"a": 3.858, "c": 19.194}, "sites": [["La", "1a", 0, 0, 0], ["La", "2g", 0, 0, 0.1975], ["La", "2g", 0, 0, 0.3938], ["Mg", "1d", 0.5, 0.5, 0.5], ["Ag", "2h", 0.5, 0.5, 0.0983], ["Ag", "2h", 0.5, 0.5, 0.2982]]}}, "notes_on_the_results": {"notes": ["The relaxed crystal is itself among the listed phases, one from Alexandria.", "The magnetic order is undecided, since the lowest states are too close to rank with confidence. DFT often gives a metal weak moments that the real one lacks, so this one's may not be real."]}, "run_times": {"relaxation_and_ground_state": ["The learned potential PET-MAD, first guess at the structure, which DFT may not use (10 atoms): 10 s on 4 vCPUs (AMD EPYC).", "r²SCAN single point, 9 runs (10 atoms): from 11 s (128 k-points, light settings) to 33 s (128 k-points, spin-polarised, light settings) on 4 vCPUs (AMD EPYC), summing to 3.4 min.", "r²SCAN single point, 5 runs (spin-polarised): from 13 s (20 atoms, 81 k-points, light settings) to 48 s (20 atoms, 98 k-points, light settings) on 16 vCPUs (AMD EPYC), summing to 2.4 min.", "r²SCAN relaxation (10 atoms, 128 k-points, spin-polarised, 4 steps): 19 s on 16 vCPUs (Intel Xeon).", "r²SCAN single point with band energies (10 atoms, 324 k-points, bands at 111 k-points, spin-polarised): 34 s on 16 vCPUs (AMD EPYC).", "Together these used 66 vCPU-minutes."]}}